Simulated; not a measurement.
{"defect": "a vacancy of O", "place": "1.1 Å into the amorphous HfO₂ from interface 1, the upper (001) face of Si under HfO₂", "stack": "HfO₂ on Si(001)", "series": ["the O vacancy in a stack of HfO₂ on Si(001), by its depth at interface 1, the upper (001) face of Si under HfO₂"], "model": "The clean cell has 237 atoms and is 10.9 × 10.9 Å in the plane. It repeats 17 Å of Si and 14 Å of amorphous HfO₂, with no vacuum. The cell is a periodic stack of 17 Å of Si(001), at its own r²SCAN lattice in the plane, and 14 Å of amorphous HfO₂, of about 10.0 g/cm³. The channel's two faces have 24 Si–O and 4 Si–H bonds, and 2 Si–Si between their own atoms. The film has just enough oxygen to close every shell. The learned potentials NEP89 and PET-MAD melted the film and cooled it over about 160 ps, with restraints that kept the faces' chosen bonds, the layers and a small dipole, and kept it from crystallising. It was chosen from several such quenches for a clean gap and a weak field in the channel, in r²SCAN. r²SCAN made and undid 24 defects in it, to let it settle, and relaxed its atoms and its period. A real interface has many local structures, and this is only one model.", "method": "Plane-wave PAW DFT in our DFT code, with waves that fade out about a cutoff of 510 eV and end at 561, the one k-point (¼, ¼, ¼) and 0.01 eV of Gaussian smearing. The meta-GGA r²SCAN and the screened hybrid HSE06 each relaxed all the atoms, at a fixed lattice. The learned potential PET-MAD, which knows no charge, relaxed 44 starts near this site and proposed 10 forms. Rough neutral single points, and then the relaxed states' orbitals, suggested which charges could be stable with the Fermi level between about -1.6 and 2.7 eV on HSE06's scale below. No charge past ±4 was tried, nor past ±2 in a cell that differs from the clean one only by an O atom or an added H. r²SCAN relaxed the likeliest forms, and some that were built by rule, with the charge +2, +1, 0, −1 or −2. In each charge that it held, it also relaxed any new form among the lowest two that another learned potential found from those forms and 32 or more distortions. That search had two rounds, whose starts and forms are counted together, repeats included. The second had more and other distortions, and handed up to twice as many forms to r²SCAN. HSE06 relaxed the lowest of them and further starts, with the charge 0. Each charge's lowest state was then solved again, in every functional, with a free spin and a search for lower electronic states. A charge counts only if it stays at the defect. Its periodic images are removed by this study's own solution of Komsa and Pasquarello's model, with a Gaussian charge and a fitted dipole between layers of calculated permittivity, lined up at the far atoms. As a check, HSE06 relaxed each state again in a cell of twice the area, without that search. A layer's band edges are calculated apart, in the same functional on a k-mesh, and lined up by the potential at its inner atoms. They are the bulk material's, and lack a thin layer's confinement, though a monolayer's are those of the lone sheet. A crystal's have r²SCAN's shift from spin–orbit coupling, which nothing else has, and a glass's lie in the tails of its bands. No energy has vibrations or temperature.", "known_errors": "Against 10 measured levels of dangling bonds at Si and SiC under SiO₂, HSE06 was 0.58 eV off on average (28% of the gap). That failed our check, as it did no better between like cases than predicting no change. On Si its +1/0 levels were on average 0.31 eV too low (28%), and its 0/−1 levels 0.13 eV too high (12%). On SiC those of a C adatom over a second-layer C, which may not be the measured centre, were 2.01 eV too high (62%). Against 46 measured levels of main-group defects in bulk crystals, placed in the middle of such stacks' channels, HSE06 gave a value for 43, and was 0.13 eV off on average (7% of the gap). That missed our marks, but beat predicting no change between like cases. Against 24 measured levels of transition metals placed likewise, HSE06 was 0.18 eV off on average (13% of the gap). That passed our check. Against 9 measured levels in insulators, which are less surely assigned, HSE06 gave a value for 7, and was 0.54 eV off on average (8% of the insulator's calculated gap), mostly too low. That missed our marks, but beat predicting no change between like cases. Against 36 measured valence offsets at insulators, HSE06 was 0.73 eV off on average (36% of their size), mostly too low. That missed our marks, but beat predicting no change between like cases. HSE06's isotropic hyperfine couplings were a median of 22% from 9 measured ones. That missed our marks, but beat predicting no change between like cases. This stack's HSE06 barrier for holes from Si into amorphous HfO₂, as a mean over its interfaces, is 0.20 eV (8%) under the median of 6 laboratories' measurements, which span 0.6 eV. This stack's HSE06 barrier for electrons from the valence edge of Si into amorphous HfO₂, as a mean over its interfaces, is 0.07 eV (2%) under one laboratory's measurement. A 4×4 k-mesh moved r²SCAN's formation energies of seven defects by up to 0.03 eV (about 1%) in a stack on Si that is 12 Å wide, and a Si vacancy's by 0.18 eV (about 5%) in one of 11 Å. The search for forms had one round unless the method says two, and it can miss a lower one, above all in a glass. After one round, a harder search put some charge over 0.1 eV lower in r²SCAN in 18 of 70 random defects, by 0.55 eV on average (19% of those formation energies) and up to 1.3. After two, a third round did so in 8 of 50 others, by 0.47 eV on average (23% of those formation energies) and up to 1.0. A state with fewer than two unpaired electrons had our DFT code's light search for lower electronic states, and its standard one lowered none of 180 such states. In 139 defects, VASP's r²SCAN levels on the same structures differed by 0.02 eV on average (0.8% of the first layer's HSE06 gap).", "notes": ["No vacancy was annealed. An ionic glass can close up around an ionised one, so charge +2 may reach lower forms, which would raise its levels. In two bulk cells of amorphous IGZO, anneals gained 0.5 to 0.9 eV, though much of that may have been the glass's own ageing.", "Other charges were tried only in r²SCAN, which gave none that HSE06 took up. This cell can't show a shallow level.", "The defect may have further levels in its own layer's wider gap, since a charge whose orbital lies in the bands of Si can't be kept on it here."], "conventions": "Edges, levels and orbitals count from each functional's own valence edge of Si, where that layer comes nearest to the defect. A formation energy has the Fermi level there, and exchanges atoms with O₂ molecules. Atoms keep their numbers in the clean stack. The near atoms' places count from the defect's centre, with z across the layers. Each is at its periodic image nearest that, so a bond may cross the cell's edge. An IAO charge is an atom's charge in our DFT code's intrinsic atomic orbitals.", "the_site_in_the_clean_stack_in_HSE06": {"atoms": [{"atom": "O109", "bonds_angstrom": ["Si 1.632", "Hf 2.015", "Hf 2.679"], "bond_angles_degrees": [96.4, 106.7, 156.2], "iao_charge": -0.85}], "distances_between_its_neighbours_angstrom": [3.51, 3.53, 3.57]}, "band_edges_eV": {"HSE06": {"Si": {"valence": 0.0, "conduction": 1.13}, "amorphous HfO₂": {"valence": -2.21, "conduction": 3.35}}, "HISS": {"Si": {"valence": 0.0, "conduction": 1.41}, "amorphous HfO₂": {"valence": -2.53, "conduction": 3.83}}, "TASK": {"Si": {"valence": 0.0, "conduction": 1.0}, "amorphous HfO₂": {"valence": -1.94, "conduction": 3.38}}, "r²SCAN": {"Si": {"valence": 0.0, "conduction": 0.76}, "amorphous HfO₂": {"valence": -1.7, "conduction": 2.75}}, "G₀W₀ from HSE06, in the bulk crystal, on HSE06's scale, with no like correction to the defect's levels": {"known_error": "G₀W₀'s edges aren't shown to be better than the hybrids'. It has no vertex terms or vibrations, its gap of Si is 1.41 eV, or 26% over the 1.12 measured at room temperature, and a start from r²SCAN made seven crystals' gaps 6 to 15% narrower.", "Si": {"valence": -0.55, "conduction": 0.86}}}, "lowest held charges as the Fermi level rises through the gap of Si": {"HSE06": ["0"], "HISS": ["0"], "TASK": ["0"], "r²SCAN": ["0"]}, "charge_states": [{"charge": "0", "formation_energy_eV": {"HSE06": 5.3, "HISS": 5.69, "r²SCAN": 5.48}, "in_HSE06": {"net_spin_moment_mu_B": 0, "atoms": [{"atom": "Si98", "bonds_angstrom": {"O105": 1.766, "Si90": 2.418, "Si89": 2.434, "Hf141": 3.08}, "bond_angles_degrees": [100.4, 105.7, 109.1, 111.8, 112.6, 116.4], "iao_charge": 0.16, "iao_charge_in_the_clean_stack": 1.03}, {"atom": "Hf141", "bonds_angstrom": {"O227": 1.964, "O189": 2.013, "O164": 2.086, "O145": 2.161, "O108": 2.175, "Si98": 3.08}, "iao_charge": 1.46, "iao_charge_in_the_clean_stack": 1.53}, {"atom": "Hf138", "bonds_angstrom": {"O177": 2.038, "O144": 2.042, "O200": 2.062, "O226": 2.187, "O214": 2.212, "O189": 2.319, "O105": 2.49}, "iao_charge": 1.49, "iao_charge_in_the_clean_stack": 1.54}], "distances_across_the_defect_angstrom": {"Si98–Hf141": 3.08, "Si98–Hf138": 3.36, "Hf141–Hf138": 3.6}, "new_bonds_angstrom": {"Si98–Hf141": 3.08}, "largest_move_of_a_host_atom_angstrom": {"within 5 Å": 0.38, "beyond": 0.11}, "included_correction_for_periodic_images_eV": -0.01, "near_atoms_angstrom": {"Si98": [0.35, 0.45, -1.15], "Hf141": [-1.33, -0.88, 1.06], "O105": [1.58, 1.54, -0.51], "O189": [-0.21, -0.23, 2.61], "Hf138": [1.66, 0.94, 1.91], "O226": [2.02, -1.19, 1.57], "O227": [-2.63, 0.55, 1.42], "O164": [-0.63, -2.84, 1.18], "O144": [0.19, 2.33, 2.17], "Si90": [1.51, -1.04, -2.66], "O108": [-2.64, -1.9, -0.33], "Si89": [-1.05, 1.67, -2.73], "Hf224": [1.36, -3.15, 1.38], "O110": [-2.39, 3.11, -0.09], "Si103": [2.67, 2.74, -1.1], "O145": [-2.69, -1.88, 2.41], "O177": [3.68, 0.73, 1.78], "O200": [1.71, 0.61, 3.94], "O214": [2.51, 2.78, 2.79]}}, "change of HSE06's formation energy in a cell of twice the area, eV": 0.02}], "to_add_to_HSE06's_formation_energies_eV": {"with O from amorphous HfO₂ that is in equilibrium with the element Hf": -5.2}, "charges_tried_and_not_held": {"r²SCAN": {"+2": "a hole lay in the stack's own filled states, wholly or in part", "+1": "a hole lay in the stack's own filled states, wholly or in part", "−1": "an electron lay in the stack's own empty states, wholly or in part", "−2": "an electron lay in the stack's own empty states, wholly or in part"}}, "agreement_of_the_functionals": {"formation_energies_of_one_sign": "1 of 1"}, "run_times": ["r²SCAN relaxation in our DFT code, 11 runs (236 to 237 atoms): 120 to 832 s each on 16 vCPUs (AMD EPYC, Intel Xeon, Intel Xeon 6975P-C).", "search of the defect's forms with the learned potential PET-MAD, 2 runs (236 atoms): 547 to 557 s each on 16 vCPUs (AMD EPYC).", "r²SCAN single point with a search for lower states in our DFT code, 2 runs (236 to 237 atoms): 243 to 346 s each on 16 vCPUs (AMD EPYC).", "r²SCAN rough single points on the proposed forms in our DFT code, 2 runs (236 atoms): 87 to 443 s each on 16 vCPUs (AMD EPYC, Intel Xeon).", "relaxations with a learned potential, and not DFT, 2 runs (236 atoms): 7 to 8 s each on one shared H100.", "HSE06 relaxation in our DFT code, 2 runs (236 to 237 atoms): 712 to 868 s each on 16 vCPUs (AMD EPYC, Intel Xeon).", "HSE06 single point with a search for lower states in our DFT code, 2 runs (236 to 237 atoms): 1,194 to 2,957 s each on 32 vCPUs (AMD EPYC, AMD EPYC 9755).", "HISS single point with a search for lower states in our DFT code, 2 runs (236 to 237 atoms): 1,365 to 2,633 s each on 32 vCPUs (AMD EPYC, AMD EPYC 9755).", "TASK single point with a search for lower states in our DFT code, 2 runs (236 to 237 atoms): 240 to 376 s each on 16 vCPUs (AMD EPYC, Intel Xeon).", "HSE06 relaxation in our DFT code (474 atoms): 61 s on one H200.", "HSE06 relaxation in our DFT code (473 atoms): 49 s on one H100."]}